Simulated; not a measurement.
{"formula": "Zr8N7", "space_group": "C2/m", "property": "surface energy and work function", "of": {"face": "(1 0 0)", "termination": "half a plane of N, with 4 Zr at 1.34 Å beneath it as cut"}, "method": {"name": "r²SCAN on a slab", "program": "dft", "known_error": "In our r²SCAN tests, work functions were 0.2 eV too low on average and up to 0.7 (37 faces of 16 crystals), and five elements' mean surface energies within 21% of measurement; compounds' are untested."}, "notes": ["The surface stress is rough: in our test on one face of a metal, it went from 0.8 to 1.9 N/m with the mesh and the thickness.", "The cut leaves half of one plane on each side, and a face that ends in a whole plane can have very different values.", "The cut breaks 32.9 Zr–Zr (3.22 to 3.32 Å) and 24.7 Zr–N (2.28 to 2.30 Å) bonds per nm², for the two new faces together.", "The slab is bare and stoichiometric. A learned potential (PET-OMat) chose its cut and starting positions, from which r²SCAN relaxed it. A reconstruction may have been missed, and no other thickness was tried."], "values": {"surface_energy_J_per_m2": 2.54, "work_function_eV": 4.7, "tensile_surface_stress_averaged_over_directions_N_per_m": 0.0, "outer_atoms_move_out_from_slab_middle_A": {"N": -0.27}}, "structure": {"cell": {"a": 11.255, "b": 6.495, "c": 5.617, "beta": 109.68}, "sites": [["Zr", "4i", 0.1248, 0, 0.749], ["Zr", "4i", 0.3722, 0, 0.2579], ["Zr", "8j", 0.1273, 0.2441, 0.2563], ["N", "2a", 0, 0, 0], ["N", "4e", 0.25, 0.25, 0], ["N", "4h", 0, 0.2486, 0.5], ["N", "4i", 0.249, 0, 0.4987]], "relaxed_in": "r²SCAN", "starting_structure": "a calculated one from the Open Quantum Materials Database", "slab": {"atoms": 60, "thickness_A": 10.6, "surface_cell": {"a": 8.59, "b": 8.59, "gamma": 81.7}}}, "ground_state": {"method": "r²SCAN", "program": "dft", "energy_above_hull_meV_per_atom": 1, "magnetic_order": "none"}, "notes_on_the_results": {"notes": ["Another cut of this face gives 2.67 J/m², as the mean of its two sides."]}, "run_times": {"this_property": ["The learned potential PET-OMat, first guess at the structure, which DFT may not use (15 atoms): 12 s on 4 vCPUs (AMD EPYC).", "The learned potential PET-OMat, screening and relaxations of candidate slabs, 3 runs (at most 112 atoms): from 37 s (1 face) to 2.4 min (16 faces) on 16 vCPUs (Intel Xeon), summing to 3.9 min.", "r²SCAN relaxation in a fixed cell (45 atoms, 36 k-points, cell with vacuum, 6 steps): 5 s on one H100 GPU.", "r²SCAN relaxation in a fixed cell, 4 runs (cell with vacuum): from 43 s (30 atoms, 42 k-points, 5 steps) to 91 s (60 atoms, 21 k-points, 6 steps) on 16 vCPUs (AMD EPYC), summing to 4.8 min.", "r²SCAN single point (45 atoms, 81 k-points, cell with vacuum): 5.6 min on 4 vCPUs (Intel Xeon Platinum 8488C).", "r²SCAN single point, 8 runs: from 39 s (15 atoms, 1,080 k-points) to 1.7 min (30 atoms, 600 k-points) on 16 vCPUs (AMD EPYC), summing to 9.5 min.", "r²SCAN single point (15 atoms, 1,215 k-points): 4 s on one H100 GPU.", "Together these used 5.2 vCPU-hours and 9 s of an H100.", "These runs were for 5 cuts of its faces together."]}}